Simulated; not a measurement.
{"series": "Guests on Te's site in Te (P3_121)", "what_changes": "the guest", "about": "These values are gathered from the members' own records, and the series may have further members that aren't given here. A pair of members is compared in the methods that have both. The methods disagree on it if two put it in opposite orders, each by more than any stated margin, and it's otherwise too close to tell if one is within that margin. Signs are counted likewise. A percentage is null where the mean size is within the margin. Agreement between methods doesn't show that they're right.", "quantities": [{"quantity": "the donor level, at which it stops being positive, in eV below the conduction-band bottom", "methods_and_checks": ["Each member is one guest atom in a supercell at one k-point, corrected for the cell's size, and usually by a larger cell in r²SCAN, which in narrow gaps has four. With VASP its structures were searched for in PBEsol and relaxed in r²SCAN, with rVV10 where that is named. The hybrids HSE06 and DD-RSH-CAM, in our DFT code, start mainly from those and from each other's, and r²SCAN's levels are set against HSE06's band edges, so the three aren't independent. Spin–orbit coupling is left out. Where an element has several sites, members may be on different ones. A value that isn't settled is left out, and the members' own records have further doubts. On 104 measured levels r²SCAN was 14% of the gap off on average, which passed our mark. It missed on 3d metals on a site and in Ge. On 105 measured levels HSE06 was 13% of the gap off on average, which passed our mark. It missed on 3d metals on a site, on interstitials and in Ge. On 98 measured levels DD-RSH-CAM was 16% of the gap off on average, which passed our mark. It missed on 3d metals on a site, on interstitials, in Ge, on single acceptors, on interstitial hydrogen and on 3d metals. The tests of the method as it's run here weren't blind: the calculation, and our rules for which values count, were refined after results on those cases had been seen, though nothing was fitted to them. In earlier blind tests against measurement, all three passed our mark on hydrogen and missed it on single donors, and r²SCAN passed it on 3d metals and missed it on single acceptors. A level in the gap is never negative, so the tally of signs says nothing here."], "members": [{"member": "H", "note": "It is (+1/−1) in each method.", "r²SCAN+rVV10": 0.47, "HSE06": 0.45, "DD-RSH-CAM": 0.37}, {"member": "B", "note": "None is counted, though there may be one, in r²SCAN+rVV10. It isn't settled in HSE06 and DD-RSH-CAM."}, {"member": "C", "note": "None is counted, though there may be one, in each method."}, {"member": "N", "note": "None was found in each method."}, {"member": "O", "note": "None was found in each method."}, {"member": "F", "r²SCAN+rVV10": 0.43, "HSE06": 0.38, "DD-RSH-CAM": 0.29}, {"member": "Si", "note": "None is counted, though there may be one, in each method. It has no larger supercell."}, {"member": "P", "note": "None was found in each method."}, {"member": "S", "note": "None was found in each method."}, {"member": "Cl", "r²SCAN+rVV10": 0.21, "HSE06": 0.22, "DD-RSH-CAM": 0.13}, {"member": "Ge", "note": "None is counted, though there may be one, in each method. It has no larger supercell."}, {"member": "As", "note": "None was found in each method."}, {"member": "Se", "note": "None was found in each method."}, {"member": "Br", "r²SCAN+rVV10": 0.12, "HSE06": 0.12, "DD-RSH-CAM": 0.03}, {"member": "Sn", "note": "None is counted, though there may be one, in each method."}, {"member": "Sb", "note": "None was found in each method."}, {"member": "I", "note": "A hydrogen-like model gives it in each method.", "r²SCAN+rVV10": 0.0, "HSE06": 0.0, "DD-RSH-CAM": 0.0}, {"member": "Bi", "note": "None was found in each method."}], "agreement": {"margin": 0.05, "all methods": {"on_each_member's_sign": {"agree": 3, "disagree": 0, "too_close_to_tell": 2}, "on_each_pair's_order": {"agree": 8, "disagree": 0, "too_close_to_tell": 2}}, "HSE06 against r²SCAN+rVV10": {"on_each_member's_sign": {"agree": 4, "disagree": 0, "too_close_to_tell": 1}, "on_each_pair's_order": {"agree": 9, "disagree": 0, "too_close_to_tell": 1}, "mean_difference": -0.012, "mean_absolute_difference_as_percent_of_the_mean_size": 6.5, "mean_absolute_difference_in_changes_between_members_as_percent_of_their_mean_size": 11.2}, "DD-RSH-CAM against r²SCAN+rVV10": {"on_each_member's_sign": {"agree": 3, "disagree": 0, "too_close_to_tell": 2}, "on_each_pair's_order": {"agree": 8, "disagree": 0, "too_close_to_tell": 2}, "mean_difference": -0.082, "mean_absolute_difference_as_percent_of_the_mean_size": 33.3, "mean_absolute_difference_in_changes_between_members_as_percent_of_their_mean_size": 24.0}}}, {"quantity": "the acceptor level, at which it turns negative, in eV above the valence-band top", "methods_and_checks": ["Each member is one guest atom in a supercell at one k-point, corrected for the cell's size, and usually by a larger cell in r²SCAN, which in narrow gaps has four. With VASP its structures were searched for in PBEsol and relaxed in r²SCAN, with rVV10 where that is named. The hybrids HSE06 and DD-RSH-CAM, in our DFT code, start mainly from those and from each other's, and r²SCAN's levels are set against HSE06's band edges, so the three aren't independent. Spin–orbit coupling is left out. Where an element has several sites, members may be on different ones. A value that isn't settled is left out, and the members' own records have further doubts. On 104 measured levels r²SCAN was 14% of the gap off on average, which passed our mark. It missed on 3d metals on a site and in Ge. On 105 measured levels HSE06 was 13% of the gap off on average, which passed our mark. It missed on 3d metals on a site, on interstitials and in Ge. On 98 measured levels DD-RSH-CAM was 16% of the gap off on average, which passed our mark. It missed on 3d metals on a site, on interstitials, in Ge, on single acceptors, on interstitial hydrogen and on 3d metals. The tests of the method as it's run here weren't blind: the calculation, and our rules for which values count, were refined after results on those cases had been seen, though nothing was fitted to them. In earlier blind tests against measurement, all three passed our mark on hydrogen and missed it on single donors, and r²SCAN passed it on 3d metals and missed it on single acceptors. A level in the gap is never negative, so the tally of signs says nothing here."], "members": [{"member": "H", "note": "It is (+1/−1) in each method.", "r²SCAN+rVV10": 0.14, "HSE06": 0.16, "DD-RSH-CAM": 0.05}, {"member": "B", "note": "None is counted, though there may be one, in r²SCAN+rVV10. It isn't settled in HSE06 and DD-RSH-CAM."}, {"member": "C", "r²SCAN+rVV10": 0.24, "HSE06": 0.24, "DD-RSH-CAM": 0.12}, {"member": "N", "note": "A hydrogen-like model gives it in r²SCAN+rVV10 and DD-RSH-CAM. A spread carrier makes it less sure in HSE06.", "r²SCAN+rVV10": 0.0, "HSE06": 0.11, "DD-RSH-CAM": 0.0}, {"member": "O", "note": "It is (0/−2) in each method.", "r²SCAN+rVV10": 0.46, "HSE06": 0.51, "DD-RSH-CAM": 0.36}, {"member": "F", "r²SCAN+rVV10": 0.26, "HSE06": 0.27, "DD-RSH-CAM": 0.13}, {"member": "Si", "note": "It is (0/−2) in r²SCAN+rVV10 and HSE06. A hydrogen-like model gives it in DD-RSH-CAM. It has no larger supercell.", "r²SCAN+rVV10": 0.09, "HSE06": 0.09, "DD-RSH-CAM": 0.0}, {"member": "P", "note": "A hydrogen-like model gives it in each method.", "r²SCAN+rVV10": 0.0, "HSE06": 0.0, "DD-RSH-CAM": 0.0}, {"member": "S", "note": "None was found in each method."}, {"member": "Cl", "r²SCAN+rVV10": 0.46, "HSE06": 0.47, "DD-RSH-CAM": 0.31}, {"member": "Ge", "note": "A hydrogen-like model gives it in r²SCAN+rVV10 and DD-RSH-CAM. It isn't settled in HSE06. It has no larger supercell.", "r²SCAN+rVV10": 0.0, "DD-RSH-CAM": 0.0}, {"member": "As", "note": "A hydrogen-like model gives it in each method.", "r²SCAN+rVV10": 0.0, "HSE06": 0.0, "DD-RSH-CAM": 0.0}, {"member": "Se", "note": "None was found in each method."}, {"member": "Br", "r²SCAN+rVV10": 0.55, "HSE06": 0.58, "DD-RSH-CAM": 0.41}, {"member": "Sn", "note": "A spread carrier makes it less sure in HSE06. It isn't settled in r²SCAN+rVV10 and DD-RSH-CAM.", "HSE06": 0.1}, {"member": "Sb", "note": "A hydrogen-like model gives it in each method.", "r²SCAN+rVV10": 0.0, "HSE06": 0.0, "DD-RSH-CAM": 0.0}, {"member": "I", "note": "None was found in each method."}, {"member": "Bi", "note": "A hydrogen-like model gives it in each method.", "r²SCAN+rVV10": 0.0, "HSE06": 0.0, "DD-RSH-CAM": 0.0}], "agreement": {"margin": 0.05, "all methods": {"on_each_member's_sign": {"agree": 5, "disagree": 0, "too_close_to_tell": 8}, "on_each_pair's_order": {"agree": 47, "disagree": 0, "too_close_to_tell": 31}}, "HSE06 against r²SCAN+rVV10": {"on_each_member's_sign": {"agree": 7, "disagree": 0, "too_close_to_tell": 5}, "on_each_pair's_order": {"agree": 51, "disagree": 0, "too_close_to_tell": 15}, "mean_difference": 0.0192, "mean_absolute_difference_as_percent_of_the_mean_size": 10.5, "mean_absolute_difference_in_changes_between_members_as_percent_of_their_mean_size": 13.0}, "DD-RSH-CAM against r²SCAN+rVV10": {"on_each_member's_sign": {"agree": 5, "disagree": 0, "too_close_to_tell": 8}, "on_each_pair's_order": {"agree": 47, "disagree": 0, "too_close_to_tell": 31}, "mean_difference": -0.0631, "mean_absolute_difference_as_percent_of_the_mean_size": 37.3, "mean_absolute_difference_in_changes_between_members_as_percent_of_their_mean_size": 31.3}}}, {"quantity": "formation energy from the elements at 0 K, with the Fermi level in mid-gap, in eV", "methods_and_checks": ["The guest comes from its element at 0 K, and any atom that it replaces returns to its own, so no compound limits their chemical potentials. The Fermi level is in the middle of HSE06's gap, and each method has its own lowest charge there. The elements have r²SCAN's structures and magnetic orders in each method, but for weak moments and moves worth under 0.05 eV, and any change that r²SCAN found in a larger supercell is added in each. Unless it's noted otherwise, the r²SCAN and rev-vdW-DF2 values are VASP's, shifted by our DFT code's difference from it on single points in r²SCAN. The HSE06 value comes from the same code and supercells as its levels, with no dispersion forces. The rev-vdW-DF2 value comes from single points in VASP on r²SCAN's structures and spins, at each charge within 0.5 eV of the lowest in r²SCAN. HSE06's and rev-vdW-DF2's formation energies haven't been checked against measurements."], "members": [{"member": "H", "HSE06": 0.88, "rev-vdW-DF2": 1.16}, {"member": "B", "r²SCAN+rVV10": 2.35, "rev-vdW-DF2": 2.46}, {"member": "C", "r²SCAN+rVV10": 4.21, "HSE06": 4.35, "rev-vdW-DF2": 4.18}, {"member": "N", "r²SCAN+rVV10": 2.75, "HSE06": 3.04, "rev-vdW-DF2": 2.71}, {"member": "O", "r²SCAN+rVV10": -0.11, "HSE06": 0.07, "rev-vdW-DF2": -0.24}, {"member": "F", "r²SCAN+rVV10": -1.61, "HSE06": -1.54, "rev-vdW-DF2": -1.56}, {"member": "Si", "note": "It has no larger supercell."}, {"member": "P", "r²SCAN+rVV10": 0.79, "HSE06": 0.82, "rev-vdW-DF2": 0.77}, {"member": "S", "r²SCAN+rVV10": 0.23, "HSE06": 0.29, "rev-vdW-DF2": 0.2}, {"member": "Cl", "r²SCAN+rVV10": -0.32, "HSE06": -0.01, "rev-vdW-DF2": -0.4}, {"member": "Ge", "note": "It has no larger supercell.", "r²SCAN+rVV10": 0.64, "HSE06": 0.61, "rev-vdW-DF2": 0.47}, {"member": "As", "r²SCAN+rVV10": 0.38, "HSE06": 0.39, "rev-vdW-DF2": 0.35}, {"member": "Se", "r²SCAN+rVV10": 0.01, "HSE06": 0.04, "rev-vdW-DF2": 0.04}, {"member": "Br", "r²SCAN+rVV10": 0.05, "HSE06": 0.16, "rev-vdW-DF2": -0.01}, {"member": "Sn", "r²SCAN+rVV10": 0.26, "HSE06": 0.31, "rev-vdW-DF2": 0.21}, {"member": "Sb", "r²SCAN+rVV10": 0.14, "HSE06": 0.14, "rev-vdW-DF2": 0.15}, {"member": "I", "r²SCAN+rVV10": 0.34, "HSE06": 0.46, "rev-vdW-DF2": 0.24}, {"member": "Bi", "r²SCAN+rVV10": -0.01, "HSE06": 0.01, "rev-vdW-DF2": 0.0}]}, {"quantity": "its charge with the Fermi level in mid-gap", "methods_and_checks": ["Each member is one guest atom in a supercell at one k-point, corrected for the cell's size, and usually by a larger cell in r²SCAN, which in narrow gaps has four. With VASP its structures were searched for in PBEsol and relaxed in r²SCAN, with rVV10 where that is named. The hybrids HSE06 and DD-RSH-CAM, in our DFT code, start mainly from those and from each other's, and r²SCAN's levels are set against HSE06's band edges, so the three aren't independent. Spin–orbit coupling is left out. Where an element has several sites, members may be on different ones. A value that isn't settled is left out, and the members' own records have further doubts. On 104 measured levels r²SCAN was 14% of the gap off on average, which passed our mark. It missed on 3d metals on a site and in Ge. On 105 measured levels HSE06 was 13% of the gap off on average, which passed our mark. It missed on 3d metals on a site, on interstitials and in Ge. On 98 measured levels DD-RSH-CAM was 16% of the gap off on average, which passed our mark. It missed on 3d metals on a site, on interstitials, in Ge, on single acceptors, on interstitial hydrogen and on 3d metals. The tests of the method as it's run here weren't blind: the calculation, and our rules for which values count, were refined after results on those cases had been seen, though nothing was fitted to them. In earlier blind tests against measurement, all three passed our mark on hydrogen and missed it on single donors, and r²SCAN passed it on 3d metals and missed it on single acceptors. In the tallies, a charge of 0 or two equal charges count as too close to tell."], "members": [{"member": "H", "r²SCAN+rVV10": -1.0, "HSE06": -1.0, "DD-RSH-CAM": -1.0}, {"member": "B", "r²SCAN+rVV10": -1.0}, {"member": "C", "r²SCAN+rVV10": -1.0, "HSE06": -1.0, "DD-RSH-CAM": -1.0}, {"member": "N", "r²SCAN+rVV10": -1.0, "HSE06": -1.0, "DD-RSH-CAM": -1.0}, {"member": "O", "r²SCAN+rVV10": 0.0, "HSE06": 0.0, "DD-RSH-CAM": 0.0}, {"member": "F", "r²SCAN+rVV10": -1.0, "HSE06": -1.0, "DD-RSH-CAM": -1.0}, {"member": "Si", "note": "It has no larger supercell.", "r²SCAN+rVV10": -2.0, "HSE06": -2.0, "DD-RSH-CAM": -2.0}, {"member": "P", "r²SCAN+rVV10": -1.0, "HSE06": -1.0, "DD-RSH-CAM": -1.0}, {"member": "S", "r²SCAN+rVV10": 0.0, "HSE06": 0.0, "DD-RSH-CAM": 0.0}, {"member": "Cl", "r²SCAN+rVV10": 1.0, "HSE06": 1.0, "DD-RSH-CAM": 1.0}, {"member": "Ge", "note": "It has no larger supercell.", "r²SCAN+rVV10": -2.0, "HSE06": -2.0, "DD-RSH-CAM": -2.0}, {"member": "As", "r²SCAN+rVV10": -1.0, "HSE06": -1.0, "DD-RSH-CAM": -1.0}, {"member": "Se", "r²SCAN+rVV10": 0.0, "HSE06": 0.0, "DD-RSH-CAM": 0.0}, {"member": "Br", "r²SCAN+rVV10": 1.0, "HSE06": 1.0, "DD-RSH-CAM": 1.0}, {"member": "Sn", "r²SCAN+rVV10": -2.0, "HSE06": -2.0}, {"member": "Sb", "r²SCAN+rVV10": -1.0, "HSE06": -1.0, "DD-RSH-CAM": -1.0}, {"member": "I", "r²SCAN+rVV10": 1.0, "HSE06": 1.0, "DD-RSH-CAM": 1.0}, {"member": "Bi", "r²SCAN+rVV10": -1.0, "HSE06": -1.0, "DD-RSH-CAM": -1.0}], "agreement": {"all methods": {"on_each_member's_sign": {"agree": 14, "disagree": 0, "too_close_to_tell": 3}, "on_each_pair's_order": {"agree": 99, "disagree": 0, "too_close_to_tell": 37}}, "HSE06 against r²SCAN+rVV10": {"on_each_member's_sign": {"agree": 14, "disagree": 0, "too_close_to_tell": 3}, "on_each_pair's_order": {"agree": 99, "disagree": 0, "too_close_to_tell": 37}, "mean_difference": 0.0, "mean_absolute_difference_as_percent_of_the_mean_size": 0.0, "mean_absolute_difference_in_changes_between_members_as_percent_of_their_mean_size": 0.0}, "DD-RSH-CAM against r²SCAN+rVV10": {"on_each_member's_sign": {"agree": 13, "disagree": 0, "too_close_to_tell": 3}, "on_each_pair's_order": {"agree": 85, "disagree": 0, "too_close_to_tell": 35}, "mean_difference": 0.0, "mean_absolute_difference_as_percent_of_the_mean_size": 0.0, "mean_absolute_difference_in_changes_between_members_as_percent_of_their_mean_size": 0.0}}}, {"quantity": "the distance from the guest to its nearest atom at that charge, in Å", "methods_and_checks": ["It is VASP's, in the first supercell, after a search in PBEsol, and wasn't checked against measurement. Each functional relaxes from the last one's structure, and stops once it's predicted to gain under 8 meV more (16 in r²SCAN, after its first step), so distances may be a few hundredths of an Å off its own minimum, or still the last one's."], "members": [{"member": "H", "r²SCAN+rVV10": 1.7}, {"member": "B", "r²SCAN+rVV10": 2.13}, {"member": "C", "r²SCAN+rVV10": 2.05}, {"member": "N", "r²SCAN+rVV10": 2.0}, {"member": "O", "r²SCAN+rVV10": 2.03}, {"member": "F", "r²SCAN+rVV10": 2.0}, {"member": "Si", "note": "It has no larger supercell.", "r²SCAN+rVV10": 2.65}, {"member": "P", "r²SCAN+rVV10": 2.5}, {"member": "S", "r²SCAN+rVV10": 2.46}, {"member": "Cl", "r²SCAN+rVV10": 2.73}, {"member": "Ge", "note": "It has no larger supercell.", "r²SCAN+rVV10": 2.76}, {"member": "As", "r²SCAN+rVV10": 2.64}, {"member": "Se", "r²SCAN+rVV10": 2.6}, {"member": "Br", "r²SCAN+rVV10": 2.92}, {"member": "Sn", "r²SCAN+rVV10": 2.93}, {"member": "Sb", "r²SCAN+rVV10": 2.86}, {"member": "I", "r²SCAN+rVV10": 3.07}, {"member": "Bi", "r²SCAN+rVV10": 2.95}]}]}